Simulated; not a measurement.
{"formula": "NaPdO(AsO4)", "space_group": "C2/c", "property": "plasma frequency and Fermi velocity", "method": {"name": "r²SCAN", "program": "The DFT code and BoltzTraP2 26.3.1", "known_error": "In our tests on 28 metals, its plasma frequencies missed the measured ones by 13% in the median and were mostly too high, most of all in the magnets Fe and FeSn, at 1.7 and 2.6 times the measured."}, "notes": ["BoltzTraP2 interpolated the bands from 923 irreducible k-points. The sums over the Fermi surface are at 300 K, without spin–orbit coupling. The plasma frequency is Drude's, unscreened. All electrons are taken to have one mean free path λ, which isn't calculated. Correlations that make electrons heavier are left out.", "These are the figures of the magnetic order that is given, and can change much with that order.", "The remaining notes are on the crystal's structure and ground state.", "Without a U, r²SCAN can turn an insulating oxide or halide with moments into a metal.", "r²SCAN can give a metal moments that are too large, or that the real one lacks, and can choose the wrong order."], "caution": "Some of these results are doubtful; see the notes after them.", "structure": {"cell": {"a": 6.596, "b": 8.837, "c": 7.142, "beta": 114.97}, "sites": [["Na", "4e", 0, 0.3389, 0.25], ["Pd", "4a", 0, 0, 0], ["As", "4e", 0, 0.6897, 0.25], ["O", "4e", 0, 0.0891, 0.25], ["O", "8f", 0.1199, 0.2052, 0.6249], ["O", "8f", 0.1839, 0.4291, 0.9306]], "relaxed_in": "r²SCAN", "starting_structure": "a calculated one from the Alexandria database"}, "values": {"plasma_frequency_eV": 0.85, "rms_fermi_velocity_1e5_m_per_s": 1.27, "resistivity_times_mean_free_path_1e-16_ohm_m2": 91.8, "lowest_plasma_frequency_eV": 0.78, "highest_plasma_frequency_eV": 0.96, "resistivity_times_mean_free_path_along_best_axis_1e-16_ohm_m2": 74.7, "resistivity_times_mean_free_path_along_worst_axis_1e-16_ohm_m2": 109, "spin_polarisation_of_current_percent": 75}, "ground_state": {"method": "r²SCAN", "program": "dft", "energy_above_hull_meV_per_atom": 39, "magnetic_order": "ferromagnetic", "kind_of_order_is_decided_in_this_method": false}, "notes_on_the_results": {"notes": ["The plasma frequency is 0.96 eV at 5° from [10−1], 0.81 along b and 0.78 at 10° from [101], with a root mean square of 0.85.", "The resistivity times λ is 74.7 × 10⁻¹⁶ Ω m² at 2° from [10−1], 98.7 along b and 109 at 7° from [101], with a harmonic mean of 91.8.", "The mean plasma frequency is 0.30 eV for the spin of the positive moments and 0.80 eV for the spin of the negative moments, which add in squares. In these sums the two spins have 0.03 and 0.17 states per eV and atom, with root-mean-square velocities of 1.17 and 1.29 × 10⁵ m/s. With one relaxation time, the current's spin polarisation is 75%, in favour of the spin of the negative moments.", "In this method it has few carriers, whose number rests on a slight overlap of the bands, so these figures are only rough.", "The remaining notes are on the crystal's structure and ground state.", "The magnetic order is undecided, since the lowest states are too close to rank with confidence."]}, "run_times": {"this_property": ["r²SCAN single point with band energies, 6 runs (16 atoms, 567 k-points, spin-polarised): from 26 s (bands at 126 k-points) to 3.4 min (bands at 329 k-points) on 16 vCPUs, summing to 7.8 min.", "BoltzTraP2, band interpolation and Boltzmann transport, 3 runs (16 atoms, 6 bands): from 4 s (126 irreducible k-points) to 7 s (923 irreducible k-points) on 4 vCPUs (AMD EPYC), summing to 16 s.", "Together these used 2.1 vCPU-hours."]}}